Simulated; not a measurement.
{"formula": "GaTeSe2", "space_group": "P1", "property": "electric field gradients and quadrupole couplings", "method": {"name": "r²SCAN+rVV10", "program": "dft", "known_error": "In our tests on 74 crystals, 83 quadrupole couplings of various elements lay typically 10% from the measured ones, and within 25% four times in five, though small ones can be far off."}, "notes": ["The gradients are for atoms at rest. Vzz is the tensor's principal value of largest size. A coupling is the size of eQVzz/h, for the isotope's tabulated quadrupole moment Q (Stone, IAEA, INDC(NDS)-0833, 2021). A site's number counts its element's sites in the structure's order.", "Spin–orbit coupling is left out, which can move the gradients at and beside Te. In our tests it moved some heavy elements' by next to nothing, and Bi's in Bi₂Se₃ by over half.", "The remaining notes are on the crystal's structure and ground state.", "Without spin–orbit coupling, a narrow gap in r²SCAN+rVV10 of a compound of Sb, Te, Hg or Tl can be too wide as well as too narrow."], "caution": "Some of these results are doubtful; see the notes after them.", "values": {"sites": {"Ga1": {"Vzz_1e21_V_per_m2": -5.52, "asymmetry": 0.75, "Vzz_axis": "towards a neighbouring Se", "isotope": "69Ga", "quadrupole_coupling_size_MHz": 22.8, "highest_NQR_line_MHz": 12.4}, "Ga2": {"Vzz_1e21_V_per_m2": -2.92, "asymmetry": 0.84, "Vzz_axis": "towards a neighbouring Se", "isotope": "69Ga", "quadrupole_coupling_size_MHz": 12.1, "highest_NQR_line_MHz": 6.72}, "Te1": {"Vzz_1e21_V_per_m2": 72.6, "asymmetry": 0.56}, "Te2": {"Vzz_1e21_V_per_m2": -115, "asymmetry": 0.12}, "Se1": {"Vzz_1e21_V_per_m2": -13.8, "asymmetry": 0.65}, "Se2": {"Vzz_1e21_V_per_m2": -29.3, "asymmetry": 0.51}, "Se3": {"Vzz_1e21_V_per_m2": 15.9, "asymmetry": 0.66}, "Se4": {"Vzz_1e21_V_per_m2": 30.7, "asymmetry": 0.44}}}, "structure": {"cell": {"a": 6.23, "b": 6.172, "c": 7.225, "alpha": 101.17, "beta": 101.46, "gamma": 112.98}, "sites": [["Ga", "1a", 0, 0, 0], ["Ga", "1a", 0.3774, 0.6362, -0.0044], ["Te", "1a", 0.3549, 0.5972, 0.6165], ["Te", "1a", 0.9813, 0.8119, 0.4283], ["Se", "1a", -0.0011, 0.6199, 0.0367], ["Se", "1a", 0.4039, 0.2925, 0.079], ["Se", "1a", 0.7408, 1.0102, 0.2138], ["Se", "1a", 0.7586, 0.9864, 0.6854]], "relaxed_in": "r²SCAN+rVV10", "starting_structure": "a calculated one from the Alexandria database"}, "ground_state": {"method": "r²SCAN+rVV10", "program": "dft", "energy_above_hull_meV_per_atom": 109, "magnetic_order": "none"}, "notes_on_the_results": {"notes": ["By Löwdin's projections, Ga1's p orbital along the axis of Vzz holds 0.62 electrons, and the two across it 0.57 each on average; Ga2's p orbital along the axis of Vzz holds 0.60 electrons, and the two across it 0.60 each on average. These counts move charge from anions to cations, so they compare only between sites with like neighbours, and to about 0.03 electron. In our tests an imbalance of under 0.2 electron followed the gradient poorly.", "Where the asymmetry is near 1, Vzz's sign and axis say little."]}, "run_times": {"this_property": ["r²SCAN+rVV10 single point with electric field gradients (8 atoms, 180 k-points): 20 s on 16 vCPUs (Intel Xeon).", "r²SCAN+rVV10 single point (8 atoms, 180 k-points): 24 s on 16 vCPUs (Intel Xeon).", "Together these used 12 vCPU-minutes."]}}